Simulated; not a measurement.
{"formula": "Co5Ni4", "space_group": "I4/mmm", "property": "orbital make-up of the electronic states", "method": {"name": "r²SCAN, with Löwdin's projections of the states", "program": "our DFT code", "known_error": "In our tests on 61 crystals, our DFT code and VASP agreed within 0.05 eV on a centre and 1 point on a share nine times in ten, but another choice of orbitals often changes a share by 10 to 60% of itself, and typically moves a centre by 0.1 eV, or by 0.3 for an early metal's d and 0.7 for a metal's p."}, "notes": ["Our DFT code projects the states on free atoms' orbitals, made orthogonal by Löwdin's method, and our own script averages over energy, so counts and shares are approximate.", "A shell's centre is the mean energy of the middle 80% of its filled states, over all its element's atoms, and its marks are the means around their 10% and 90% points. Its count includes its share of the bonds, so a formally empty shell has one too.", "Energies are from the Fermi level, and states are counted down to −12 eV. A shell may have gaps between its marks, so its centre is a mean and needn't be a level. Weight in a distant band can pull a mark far out, and the centre too.", "Densities of states are of both spins, and are converged to about 5%, except beside narrow peaks and in dips. Those at the Fermi level are averaged over about 0.1 eV, so beside a steep edge they take in its tail.", "The rest of the states lies in shells that aren't named, such as most elements' outer s, or in no orbital, as between the atoms. Most metals' empty p shells aren't projected on, so their neighbours' counts and shares take in part of that weight.", "The remaining notes are on the crystal's structure and ground state.", "r²SCAN puts the magnetic metals Cr, Fe and Co too low in energy beside many of their compounds, so one that has been made can seem unstable, most of all where that element is among its competing phases.", "r²SCAN can give a metal moments that are too large, or that the real one lacks, and can choose the wrong order."], "values": {"filled_shells": {"Co 3d": {"electrons_per_atom": 7.7, "centre_eV": -2.96, "lower_mark_eV": -5.1, "upper_mark_eV": -0.9}, "Ni 3d": {"electrons_per_atom": 8.8, "centre_eV": -2.31, "lower_mark_eV": -4.4, "upper_mark_eV": -0.8}}, "states_at_the_fermi_level_per_eV_per_atom": 0.87, "mean_states_per_eV_per_atom_in_ranges_from_the_fermi_level": {"−1.5 to 0 eV": 1.47, "−0.3 to 0 eV": 1.01, "0 to 0.3 eV": 0.86, "0 to 1.5 eV": 0.99}, "shares_at_the_fermi_level_percent": {"Co 3d": 49, "Ni 3d": 41, "the rest": 10}, "states_at_the_fermi_level_per_eV_per_atom_of_its_element": {"Co 3d": 0.77, "Ni 3d": 0.8}}, "structure": {"cell": {"a": 7.368, "c": 3.514}, "sites": [["Co", "2a", 0, 0, 0], ["Co", "8h", 0.3341, 0.3341, 0], ["Ni", "8i", 0.3337, 0, 0]], "relaxed_in": "r²SCAN", "starting_structure": "a calculated one from the Alexandria database"}, "ground_state": {"method": "r²SCAN", "program": "our DFT code", "energy_above_hull_meV_per_atom": 24, "magnetic_order": "ferromagnetic"}, "notes_on_the_results": {"notes": ["Within 1.5 eV of the Fermi level the density of states, per eV and atom and averaged over about 0.1 eV, is highest (3.01) at −1.40 eV. Within 1.5 eV of the Fermi level it is lowest (0.35) at the upper end of that range."]}, "run_times": {"this_property": ["Our DFT code, r²SCAN single point with density of states (9 atoms, 11×11×11 k-mesh, 21×21×21 k-mesh for the density of states, spin-polarised): 78 s on 16 vCPUs (AMD EPYC)."]}}